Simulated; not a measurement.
{"formula": "Ca2Pd4AlSi3", "space_group": "P-4m2", "property": "orbital make-up of the electronic states", "method": {"name": "r²SCAN, with Löwdin's projections of the states", "program": "our DFT code", "known_error": "In our tests on 61 crystals, our DFT code and VASP agreed within 0.05 eV on a centre and 1 point on a share nine times in ten, but another choice of orbitals often changes a share by 10 to 60% of itself, and typically moves a centre by 0.1 eV, or by 0.3 for an early metal's d and 0.7 for a metal's p."}, "notes": ["Our DFT code projects the states on free atoms' orbitals, made orthogonal by Löwdin's method, and our own script averages over energy, so counts and shares are approximate.", "A shell's centre is the mean energy of the middle 80% of its filled states, over all its element's atoms, and its marks are the means around their 10% and 90% points. Its count includes its share of the bonds, so a formally empty shell has one too.", "Energies are from the Fermi level, and states are counted down to −12 eV, or −17 for Al 3p and Si 3p. A shell may have gaps between its marks, so its centre is a mean and needn't be a level. Weight in a distant band can pull a mark far out, and the centre too.", "Densities of states are of both spins, and are converged to about 5%, except beside narrow peaks and in dips. Those at the Fermi level are averaged over about 0.1 eV, so beside a steep edge they take in its tail.", "The rest of the states lies in shells that aren't named, such as most elements' outer s, or in no orbital, as between the atoms. Most metals' empty p shells aren't projected on, so their neighbours' counts and shares take in part of that weight.", "The empty d shell of Ca is projected on for the shares, and not for the counts.", "The d shell of Ca is wide enough to take in part of the neighbours' states, so its weight at the Fermi level can be too high."], "values": {"filled_shells": {"Pd 4d": {"electrons_per_atom": 9.3, "centre_eV": -4.01, "lower_mark_eV": -5.5, "upper_mark_eV": -2.4}, "Al 3p": {"electrons_per_atom": 2.3, "centre_eV": -3.34, "lower_mark_eV": -8.1, "upper_mark_eV": -0.3}, "Si 3p": {"electrons_per_atom": 3.1, "centre_eV": -3.3, "lower_mark_eV": -5.8, "upper_mark_eV": -0.4}}, "states_at_the_fermi_level_per_eV_per_atom": 0.48, "mean_states_per_eV_per_atom_in_ranges_from_the_fermi_level": {"−1.5 to 0 eV": 0.44, "−0.3 to 0 eV": 0.53, "0 to 0.3 eV": 0.46, "0 to 1.5 eV": 0.36}, "shares_at_the_fermi_level_percent": {"Si 3p": 35, "Pd 4d": 23, "Ca 3d": 18, "Al 3p": 10, "the rest": 13}, "states_at_the_fermi_level_per_eV_per_atom_of_its_element": {"Ca 3d": 0.45, "Pd 4d": 0.27, "Al 3p": 0.51, "Si 3p": 0.57}}, "structure": {"cell": {"a": 4.169, "c": 10.179}, "sites": [["Ca", "2g", 0, 0.5, 0.248], ["Pd", "1a", 0, 0, 0], ["Pd", "1b", 0.5, 0.5, 0], ["Pd", "2g", 0, 0.5, 0.6363], ["Al", "1c", 0.5, 0.5, 0.5], ["Si", "1d", 0, 0, 0.5], ["Si", "2g", 0, 0.5, 0.8735]], "relaxed_in": "r²SCAN", "starting_structure": "a calculated one from the Alexandria database"}, "ground_state": {"method": "r²SCAN", "program": "our DFT code", "energy_above_hull_meV_per_atom": 44, "magnetic_order": "none"}, "notes_on_the_results": {"notes": ["Within 1.5 eV of the Fermi level the density of states, per eV and atom and averaged over about 0.1 eV, is highest (0.62) at −0.45 eV. It stays above half of that from −1.48 to +1.08 eV. Within 1.5 eV of the Fermi level it is lowest (0.28) at +1.45 eV."]}, "run_times": {"this_property": ["Our DFT code, r²SCAN single point with density of states, 2 runs (10 atoms, 324 k-points, 1,792-point k-mesh for the density of states): 23 to 25 s each on 16 vCPUs (AMD EPYC).", "Of these, the runs added for the analysis of the shells (methods run: r²SCAN) used 6.7 vCPU-minutes.", "Of these, the runs added for the analysis of the Fermi level (methods run: r²SCAN) used 6.1 vCPU-minutes.", "A calculation may also rest on runs that weren't added for it."]}}